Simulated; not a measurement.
{"formula": "Rb2Th(AsO4)2", "space_group": "P2_1/c", "property": "band gap", "method": {"name": "HSE06, without phonons or spin–orbit coupling, but for the values that name the coupling", "program": "dft"}, "notes": ["HSE06's band edges were sought on its k-mesh, at points where the ground state's bands lie at or near their edges, and where its own levels pointed to a narrower gap. So a place that symmetry doesn't fix is usually taken from those bands, and is only rough.", "The change that spin–orbit coupling makes to the gap is from HSE06 made self-consistent with it.", "Coordinates of k are in the reciprocal axes of the conventional cell."], "values": {"band_gap_eV": 6.16, "gap_type": "indirect, but nearly direct", "valence_top_at": "near k = (0.18, 0.05, 0.06)", "conduction_bottom_at": "Γ", "least_direct_gap_eV": 6.19, "least_direct_gap_at": "Γ", "band_gap_with_spin_orbit_eV": 6.13, "gap_type_with_spin_orbit": "direct, or nearly so", "least_direct_gap_with_spin_orbit_eV": 6.13}, "structure": {"cell": {"a": 8.052, "b": 11.46, "c": 10.131, "beta": 116.78}, "sites": [["Rb", "4e", 0.1486, 0.1259, 0.0486], ["Rb", "4e", 0.3347, 0.1144, 0.4568], ["Th", "4e", 0.2562, 0.6388, 0.2781], ["As", "4e", 0.0651, 0.6383, 0.8519], ["As", "4e", 0.4626, 0.6325, 0.6336], ["O", "4e", 0.0357, 0.0153, 0.7404], ["O", "4e", 0.0346, 0.2408, 0.2497], ["O", "4e", 0.0654, 0.6423, 0.019], ["O", "4e", 0.2367, 0.6066, 0.5153], ["O", "4e", 0.2829, 0.652, 0.8684], ["O", "4e", 0.4319, 0.02, 0.7494], ["O", "4e", 0.4515, 0.1453, 0.9907], ["O", "4e", 0.488, 0.7422, 0.2287]], "relaxed_in": "r²SCAN", "starting_structure": "a measured one from the Crystallography Open Database"}, "ground_state": {"method": "r²SCAN", "program": "dft", "energy_above_hull_meV_per_atom": 0, "band_gap_eV": 5.0, "band_gap_with_spin_orbit_eV": 4.98, "magnetic_order": "none"}, "notes_on_the_results": {"notes": ["At their nearest, the two edges' k-points lie 0.18 Å⁻¹ apart."], "on_the_method": {"known_error": "In our tests on 19 crystals other than halides to which it gave over 6 eV, HSE06 missed the measured gap, mostly an edge of absorption, by 0.65 eV on average, and was usually too narrow."}}, "run_times": {"this_property": ["HSE06 single point with band energies, 2 runs (52 atoms, 6 k-points): 27 s (bands at 1 k-point) and 79 s (bands at 7 k-points) on 32 vCPUs (AMD EPYC).", "HSE06+SOC single point with band energies (52 atoms, 6 k-points, bands at 1 k-point): 4.0 min on 32 vCPUs (AMD EPYC).", "Together these used 3.1 vCPU-hours."]}}